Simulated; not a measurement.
{"formula": "CH7F5N6O2S", "space_group": "P-1", "property": "spin–orbit splittings at the band edges", "method": {"name": "r²SCAN with spin–orbit coupling", "program": "dft", "known_error": "In our tests on 11 semiconductors with no atom heavier than tellurium, r²SCAN's split-off energies were typically 5% under the measured ones (in Carrier and Wei, arXiv:cond-mat/0403409), while its gaps are usually too narrow, and its spin splittings have had only one test against measurement (Sakano et al., arXiv:1205.3005)."}, "notes": ["The bands, and so the gap, were made self-consistent with spin–orbit coupling, with no atom moved.", "The crystal has an inversion, which with time reversal keeps every level twofold, so no band's spins are split.", "Coordinates of k are in the reciprocal axes of the conventional cell.", "The remaining notes are on the crystal's structure and ground state.", "In a crystal of molecules, the gap in r²SCAN+rVV10 was typically 35 to 45% narrower than by G₀W₀ in our tests."], "structure": {"cell": {"a": 6.818, "b": 7.579, "c": 8.347, "alpha": 94.46, "beta": 106.92, "gamma": 96.51}, "sites": [["C", "2i", 0.1637, 0.3629, 0.0524], ["H", "2i", 0.0423, 0.8143, 0.8895], ["H", "2i", 0.0501, 0.8344, 0.1005], ["H", "2i", 0.1581, 0.3793, 0.8096], ["H", "2i", 0.1955, 0.393, 0.3066], ["H", "2i", 0.329, 0.5434, 0.965], ["H", "2i", 0.3464, 0.6916, 0.3059], ["H", "2i", 0.5292, 0.5647, 0.3181], ["O", "2i", 0.0707, 0.7551, 0.3767], ["O", "2i", 0.1592, 0.3681, 0.5178], ["N", "2i", 0.0122, 0.7255, 0.5013], ["N", "2i", 0.0236, 0.2158, 0.0201], ["N", "2i", 0.1152, 0.7855, 0.6592], ["N", "2i", 0.2299, 0.428, 0.932], ["N", "2i", 0.2414, 0.4415, 0.2103], ["N", "2i", 0.3922, 0.5922, 0.2428], ["S", "2i", 0.3587, 0.897, 0.708], ["F", "2i", 0.3027, 0.0379, 0.8344], ["F", "2i", 0.3123, 0.0284, 0.566], ["F", "2i", 0.4285, 0.7771, 0.8602], ["F", "2i", 0.4373, 0.7608, 0.5913], ["F", "2i", 0.408, 0.9998, 0.2276]], "relaxed_in": "r²SCAN+rVV10", "starting_structure": "a measured one from the Crystallography Open Database"}, "values": {"r²SCAN_gap_without_the_coupling_eV": 3.94, "r²SCAN_gap_with_the_coupling_eV": 3.94, "valence_top_at": "near k = (0.29, 0.25, −0.08)", "conduction_bottom_at": "near k = (0.37, −0.54, 0.04)", "valence_spin_splitting_meV": 0, "valence_spin_splitting_coefficient_α_eV_Å": 0, "conduction_spin_splitting_meV": 0, "conduction_spin_splitting_coefficient_α_eV_Å": 0}, "ground_state": {"method": "r²SCAN+rVV10", "program": "dft", "energy_above_hull_meV_per_atom": 402, "magnetic_order": "none"}, "notes_on_the_results": {"notes": ["Without the coupling, neither edge is a threefold level that lies clear of the other bands, so no split-off energy is given.", "The remaining notes are on the crystal's structure and ground state.", "Its volume ends 8% smaller and its cell's b ends 6% shorter than in the measured structure from which it began. The calculation leaves out thermal and zero-point expansion."]}, "run_times": {"this_property": ["r²SCAN single point, 2 runs (44 atoms): 8 s (30 k-points) and 22 s (112 k-points) on 16 vCPUs (Intel Xeon).", "r²SCAN single point with band energies, 3 runs (44 atoms, 30 k-points): from 10 s (bands at 15 k-points) to 25 s (bands at 106 k-points) on 16 vCPUs (Intel Xeon), summing to 55 s.", "r²SCAN+SOC single point with band energies (44 atoms, 30 k-points, with a search for the band edges over many further k-points): 34 s on 16 vCPUs (Intel Xeon).", "Together these used 32 vCPU-minutes."]}}